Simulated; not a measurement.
{"formula": "CeFeBr6", "space_group": "P-31m", "property": "orbital make-up of the electronic states", "method": {"name": "r²SCAN+U+rVV10 (U = 2.5 eV on Fe), with Löwdin's projections of the states", "program": "our DFT code", "known_error": "In our tests on eleven compounds of Cr to Ni, VASP's U, which acts on other orbitals than our DFT code's, gave the d states 1 to 9 points more of the valence edge, in one made the lowest empty state another band's, and moved the d states' centre up by up to 0.4 eV and the anion's p down by up to 0.6 in the five where those were compared, while another choice of orbitals often changes a share by 10 to 60% of itself."}, "notes": ["Our DFT code projects the states on free atoms' orbitals, made orthogonal by Löwdin's method, and our own script averages over energy, so counts and shares are approximate.", "A shell's centre is the mean energy of the middle 80% of its filled states, over all its element's atoms, and its marks are the means around their 10% and 90% points. Its count includes its share of the bonds, so a formally empty shell has one too.", "Energies are from the valence-band top, and states are counted down to −12 eV, or −17 for Ce 5d and Br 4p. A shell may have gaps between its marks, so its centre is a mean and needn't be a level. Weight in a distant band can pull a mark far out, and the centre too.", "The U lowers the filled states of the shell that it acts on and raises the empty ones, so these figures depend on its size.", "The shares of the highest filled and the lowest empty state are means over any states that are degenerate with them. Those within 0.3 eV can differ, since a flatter band nearby can outweigh that state.", "The rest of the states lies in shells that aren't named, such as most elements' outer s, or in no orbital, as between the atoms. Most metals' empty p shells aren't projected on, so their neighbours' counts and shares take in part of that weight.", "The d shell of Ce is wide enough to take in part of the neighbours' states, so its weight in the filled states can be too high.", "These states are calculated without spin–orbit coupling, which would split Br 4p and Ce 4f.", "The remaining notes are on the crystal's structure and ground state.", "r²SCAN leaves the 4f electron of trivalent Ce at the Fermi level, which can make an insulator a metal. A partly filled 4f shell has several states in r²SCAN, and a calculation can end in one that is up to 0.1 eV per atom above the lowest.", "In our tests on five chlorides and bromides, the gap in r²SCAN with a U was up to 1.5 eV too narrow.", "r²SCAN+U+rVV10 can choose the wrong magnetic order, or give one to a crystal that really has none."], "caution": "The crystal's structure or ground state is in some doubt; see the notes after the results.", "structure": {"cell": {"a": 6.662, "c": 6.614}, "sites": [["Ce", "1a", 0, 0, 0], ["Fe", "1b", 0, 0, 0.5], ["Br", "6k", 0.322, 0, 0.2689]], "relaxed_in": "r²SCAN+U+rVV10 (U = 2.5 eV on Fe)", "starting_structure": "a calculated one from the Alexandria database"}, "values": {"filled_shells": {"Ce 5d": {"electrons_per_atom": 2.1, "centre_eV": null, "lower_mark_eV": null, "upper_mark_eV": -1.1}, "Ce 4f": {"electrons_per_atom": 1.0, "centre_eV": -0.78, "lower_mark_eV": -1.7, "upper_mark_eV": -0.2}, "Fe 3d": {"electrons_per_atom": 6.2, "centre_eV": -3.67, "lower_mark_eV": -4.9, "upper_mark_eV": -0.3}, "Br 4p": {"electrons_per_atom": 5.3, "centre_eV": -1.49, "lower_mark_eV": -2.9, "upper_mark_eV": -0.4}}, "shares_within_0.3_eV_of_the_valence_band_top_percent": {"Br 4p": 72, "Fe 3d": 22, "Ce 4f": 4, "Ce 5d": 1, "the rest": 1}, "shares_within_0.3_eV_of_the_conduction_band_bottom_percent": {"Ce 4f": 96, "Br 4p": 3}, "shares_of_the_highest_filled_state_percent": {"Fe 3d": 58, "Br 4p": 25, "Ce 4f": 16, "the rest": 1}, "shares_of_the_lowest_empty_state_percent": {"Ce 4f": 99, "Br 4p": 1}}, "ground_state": {"method": "r²SCAN+U+rVV10", "program": "our DFT code", "energy_above_hull_meV_per_atom": 43, "magnetic_order": "antiferromagnetic"}, "notes_on_the_results": {"notes": ["Part of Ce 5d lies far down, among the s bands, which pull its lower mark down to −13.8 eV, and can pull its centre too, which comes out at −3.47 eV, so neither is given as a value.", "The remaining notes are on the crystal's structure and ground state.", "The crystal's relaxation began in space group C2/m with 8 atoms in the primitive cell, and ended within 0.03 Å of the higher symmetry of space group P-31m.", "The electrons with a U may settle in several states, and this is the lowest that a search found in this cell.", "Its Ce comes out tetravalent, with no moment, which is doubtful in a compound without N, O, F or Cl: in our tests Ce was trivalent in all 30 such compounds that had a gap and a measured structure, though most of their formulas ask for that. So the real crystal, if it exists, may have moments on Ce, and then a narrower gap or none, whatever the method's usual error."]}, "run_times": {"this_property": ["Our DFT code, r²SCAN+U+rVV10 single point with density of states (16 atoms, 48 k-points, 405-point k-mesh for the density of states, spin-polarised): 2.0 min on 16 vCPUs (AMD EPYC)."]}}